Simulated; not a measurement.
{"formula": "ZrCr6P4", "space_group": "P-6m2", "property": "magnetic moments under pressure", "method": {"name": "r²SCAN, from cells of slightly less and more volume with the shape and atoms relaxed, at 0 K", "program": "dft", "known_error": "In our tests of r²SCAN on three strongly magnetic metals, the net moment's fall with pressure was within 12% of the measured one in two of them, but three times too small in YFe₂, and in 29 crystals whose d ln m/d ln V was 1 or more, another meta-GGA found no magnetic order in half, and typically differed by a factor of two in the rest."}, "notes": ["r²SCAN can give V, Cr or Mn moments that are too large, or that the real metal lacks, and may then make it far too soft. In one test, on ten metals in which a third or more of the atoms were of those elements and had at least 1 μB, three bulk moduli were 24 to 43% below the measured ones, and the rest within 18%.", "The remaining notes are on the crystal's structure and ground state.", "r²SCAN puts the magnetic metals Cr, Fe and Co too low in energy beside many of their compounds, so one that has been made can seem unstable, most of all where that element is among its competing phases.", "r²SCAN can give a metal moments that are too large, or that the real one lacks, and can choose the wrong order."], "caution": "The crystal's structure or ground state is in some doubt; see the notes after the results.", "values": {"log_moment_slope_with_log_volume": 2.21, "hydrostatic_bulk_modulus_GPa": 131}, "structure": {"cell": {"a": 6.951, "c": 3.514}, "sites": [["Zr", "1a", 0, 0, 0], ["Cr", "3j", 0.5374, 0.4626, 0], ["Cr", "3k", 0.2048, 0.7952, 0.5], ["P", "1c", "1/3", "2/3", 0], ["P", "3k", 0.8211, 0.1789, 0.5]], "relaxed_in": "r²SCAN", "starting_structure": "a calculated one, made by putting other elements into a structure from the Materials Project or the Crystallography Open Database and relaxing it with the learned potential PET-OMat"}, "ground_state": {"method": "r²SCAN", "program": "dft", "energy_above_hull_meV_per_atom": 30, "magnetic_order": "ferrimagnetic"}, "notes_on_the_results": {"notes": ["With 2% less and more volume (steps of 0.02 in ln V), and the shape and atoms relaxed, in the same magnetic order, the pressure changes by +2.79 and −2.44 GPa, which is a bulk modulus of 131 GPa. Each 1% of volume changes a by 0.37% and c by 0.26%.", "The integral of the spin density's size, which is 1.32 μB per atom, changes by −4.33% when squeezed and by +4.49% when stretched, so d ln m/d ln V is 2.21. The net moment changes by 0.000 and −0.012 μB per formula unit.", "The remaining notes are on the crystal's structure and ground state.", "A non-collinear magnetic order, of which none was calculated, is likely to be lower.", "In its magnetic order, a distortion strains the crystal by up to 0.4% and shifts atoms by up to 0.05 Å, which is averaged out in the structure that is given."]}, "run_times": {"this_property": ["r²SCAN relaxation in a fixed cell, 6 runs (11 atoms, 600 k-points, spin-polarised): from 41 s (3 steps) to 89 s (6 steps) on 16 vCPUs (AMD EPYC), summing to 5.8 min."]}}